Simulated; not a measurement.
{"formula": "Ti2TaZn6", "space_group": "P6/mmm", "property": "electric field gradients and quadrupole couplings", "method": {"name": "r²SCAN", "program": "dft", "known_error": "In our tests on 74 crystals, none a known magnet or with a U, 83 quadrupole couplings lay typically 10% from the measured ones, but small ones can be far off, and in four salts with nearly degenerate d orbitals Fe's Mössbauer splittings were mostly 1.6 to 3 times too large."}, "notes": ["The gradients are for atoms at rest. Vzz is the tensor's principal value of largest size. A coupling is the size of eQVzz/h, for the isotope's tabulated quadrupole moment Q (Stone, IAEA, INDC(NDS)-0833, 2021).", "Spin–orbit coupling is left out, which can move the gradients at and beside Ta. In our tests it moved some heavy elements' by next to nothing, and Bi's in Bi₂Se₃ by over half.", "The gradients are those of the magnetic state, whose order, uneven filling of the orbitals or slight distortion can give a site a gradient or an asymmetry that the structure's symmetry forbids. Where it makes a site's atoms differ, the largest is given. An NQR line leaves out the hyperfine field of that order, which would split it."], "caution": "Some of these results are doubtful; see the notes after them.", "structure": {"cell": {"a": 7.299, "c": 2.919}, "sites": [["Ti", "2c", "1/3", "2/3", 0], ["Ta", "1a", 0, 0, 0], ["Zn", "6k", 0.3339, 0, 0.5]], "relaxed_in": "r²SCAN", "starting_structure": "a calculated one from the Alexandria database"}, "values": {"sites": {"Ti": {"Vzz_1e21_V_per_m2": -7.66, "asymmetry": 0.03, "isotope": "49Ti", "quadrupole_coupling_size_MHz": 45.8, "highest_NQR_line_MHz": 9.8}, "Ta": {"Vzz_1e21_V_per_m2": -48.3, "asymmetry": 0.0, "isotope": "181Ta", "quadrupole_coupling_size_MHz": 3704, "highest_NQR_line_MHz": 794}, "Zn": {"Vzz_1e21_V_per_m2": 4.31, "asymmetry": 0.46, "Vzz_axis": "along c", "isotope": "67Zn", "quadrupole_coupling_size_MHz": 12.7, "highest_NQR_line_MHz": 3.67}}}, "ground_state": {"method": "r²SCAN", "program": "dft", "energy_above_hull_meV_per_atom": 87, "magnetic_order": "antiferromagnetic", "kind_of_order_is_decided_in_this_method": false}, "notes_on_the_results": {"notes": ["At Ti and Ta, a coarser mesh of k-points may change the gradient by up to a quarter, or by 0.04 × 10²¹ V/m² where it is small.", "The remaining notes are on the crystal's structure and ground state.", "The magnetic order is undecided, since the lowest states are too close to rank with confidence. DFT often gives a metal weak moments that the real one lacks, so this one's may not be real."]}, "run_times": {"this_property": ["r²SCAN single point with electric field gradients, 2 runs (18 atoms, spin-polarised): 47 s (330 k-points) and 72 s (728 k-points) on 16 vCPUs (AMD EPYC)."]}}